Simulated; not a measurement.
{"formula": "Ba2InAsSe5", "space_group": "Cmc2_1", "property": "band gap under pressure", "method": {"name": "r²SCAN+rVV10, from cells of slightly less and more volume with the shape and atoms relaxed, at 0 K", "program": "dft", "known_error": "In our tests of r²SCAN on nine mostly stiff crystals without moments, the gap's dE/d ln V was on average 1.0 eV from the measured one and its dE/dP 7 meV per GPa, though a soft crystal's error per GPa can be many times that."}, "notes": ["The remaining notes are on the crystal's structure and ground state.", "The gap in r²SCAN+rVV10 is typically 20 to 30% too narrow, by our tests."], "caution": "Some of these results are doubtful; see the notes after them.", "values": {"gap_slope_with_pressure_meV_per_GPa": 14.5, "gap_slope_with_log_volume_eV": -0.62, "least_direct_gap_slope_with_log_volume_eV": -0.25, "hydrostatic_bulk_modulus_GPa": 42.7}, "structure": {"cell": {"a": 4.229, "b": 18.845, "c": 13.047}, "sites": [["Ba", "4a", 0, 0.1144, 0], ["Ba", "4a", 0, 0.1316, 0.3877], ["In", "4a", 0, 0.435, 0.2384], ["As", "4a", 0, 0.2229, 0.6702], ["Se", "4a", 0, 0.0443, 0.627], ["Se", "4a", 0, 0.2832, 0.0411], ["Se", "4a", 0, 0.3064, 0.3191], ["Se", "4a", 0, 0.3495, 0.6913], ["Se", "4a", 0, 0.4974, 0.9087]], "relaxed_in": "r²SCAN+rVV10", "starting_structure": "a calculated one from the Alexandria database"}, "ground_state": {"method": "r²SCAN+rVV10", "program": "dft", "energy_above_hull_meV_per_atom": 36, "band_gap_eV": 1.31, "magnetic_order": "none"}, "notes_on_the_results": {"notes": ["With 2% less and more volume (steps of 0.02 in ln V), and the shape and atoms relaxed, the pressure changes by +0.89 and −0.81 GPa, which is a bulk modulus of 42.7 GPa. Each 1% of volume changes a by 0.24%, b by 0.41% and c by 0.35%.", "The r²SCAN+rVV10 gap changes by +13 meV when squeezed and by −12 meV when stretched, so dE/d ln V is −0.62 eV and dE/dP is 14.5 meV per GPa.", "The least direct gap changes by +5 meV when squeezed and by −5 meV when stretched, so its dE/d ln V is −0.25 eV and its dE/dP is 5.9 meV per GPa.", "A small strain leads to a lower energy, so the structure may be unstable, and these results are for it with its symmetry kept.", "A slope of under 1 eV in the volume is within the method's error, so even its sign is unsure."]}, "run_times": {"this_property": ["r²SCAN+rVV10 relaxation in a fixed cell, 6 runs (18 atoms, 80 k-points): from 50 s (4 steps) to 2.4 min (7 steps) on 16 vCPUs, summing to 7.8 min.", "r²SCAN+rVV10 single point with band energies, 3 runs (18 atoms, 20 k-points, bands at 22 k-points): 17 to 33 s each on 16 vCPUs (Intel Xeon), summing to 80 s.", "Together these used 2.4 vCPU-hours."]}}